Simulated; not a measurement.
{"formula": "Sr5CaTe6", "space_group": "C2/m", "property": "dielectric response", "method": {"name": "r²SCAN perturbation theory for the field, and r²SCAN+rVV10 finite displacements for the vibrations, at 0 K", "program": "dft", "known_error": "In our tests against measurements, in r²SCAN, electronic permittivities of main-group and closed-shell compounds were typically 4% too high (65 crystals), and static ones under 20 were 4% off (85, mostly measured at room temperature)."}, "notes": ["The indices and the reflectance, at normal incidence, hold well below the gap and above the vibrations, and the polarisability is by Clausius and Mossotti's relation. A single permittivity is a mean over directions, and the single index and the reflectance follow from the mean electronic permittivity. The principal indices are listed lowest first, and the birefringence is their spread.", "Tensors have x along a and y in the plane of a and b, and a Born tensor is that of the atom at its site's listed position, with a row for each direction of the field. An element's sites are numbered in the structure's order.", "The listed frequencies are harmonic, at Γ and transverse, with each degenerate set given once. Stability away from Γ wasn't calculated.", "The values leave out spin–orbit coupling.", "The remaining notes are on the crystal's structure and ground state.", "The gap in r²SCAN+rVV10 is typically 20 to 30% too narrow, by our tests.", "With spin–orbit coupling a gap in r²SCAN+rVV10 is usually too narrow, so it needn't be nearer the real one than the gap without."], "structure": {"cell": {"a": 8.102, "b": 14.033, "c": 8.101, "beta": 109.48}, "sites": [["Sr", "2a", 0, 0, 0], ["Sr", "4g", 0, 0.3318, 0], ["Sr", "4h", 0, 0.1662, 0.5], ["Ca", "2d", 0, 0.5, 0.5], ["Te", "4i", 0.2561, 0, 0.7462], ["Te", "8j", 0.2449, 0.3368, 0.7455]], "relaxed_in": "r²SCAN+rVV10", "starting_structure": "a calculated one from the Alexandria database"}, "values": {"static_permittivity": 10.5, "electronic_permittivity": 5.46, "ionic_permittivity": 5.02, "refractive_index": 2.34, "principal_refractive_indices": [2.336, 2.337, 2.337], "birefringence": 0.001, "reflectance_below_the_gap": 0.16, "electronic_polarisability_Å3_per_formula_unit": 62.0, "static_permittivity_tensor": [[10.5, 0, 0], [0, 10.5, 0], [0, 0, 10.5]], "electronic_permittivity_tensor": [[5.46, 0, 0], [0, 5.46, 0], [0, 0, 5.46]], "born_charges_e": [{"site": "Sr1", "mean": 2.36, "tensor": [[2.4, 0, 0.03], [0, 2.28, 0], [0.02, 0, 2.41]]}, {"site": "Sr2", "mean": 2.36, "tensor": [[2.31, 0, -0.01], [0, 2.37, 0], [-0.01, 0, 2.41]]}, {"site": "Sr3", "mean": 2.35, "tensor": [[2.38, 0, 0], [0, 2.38, 0], [0, 0, 2.28]]}, {"site": "Ca", "mean": 2.38, "tensor": [[2.37, 0, -0.01], [0, 2.37, 0], [0, 0, 2.39]]}, {"site": "Te1", "mean": -2.36, "tensor": [[-2.38, 0, 0.04], [0, -2.35, 0], [0.04, 0, -2.35]]}, {"site": "Te2", "mean": -2.36, "tensor": [[-2.35, 0.01, -0.02], [0.02, -2.37, 0.04], [-0.02, 0.04, -2.36]]}], "infrared_active_frequencies_cm-1": [69, 73, 74, 80, 98, 100, 101, 101, 111, 116, 126, 129, 130, 131, 132, 153, 154, 169], "permittivity_that_each_adds": [0.01, 0.02, 0.01, 0.06, 0.06, 0.0, 0.11, 0.07, 0.36, 0.22, 1.17, 1.26, 0.9, 0.13, 0.15, 0.19, 0.21, 0.08], "other_optical_frequencies_cm-1": [67, 69, 71, 76, 85, 88, 95, 97, 109, 110, 115, 126, 132, 134, 136], "highest_polar_longitudinal_frequency_cm-1": 184}, "ground_state": {"method": "r²SCAN+rVV10", "program": "dft", "energy_above_hull_meV_per_atom": 6, "magnetic_order": "none"}, "notes_on_the_results": {"notes": ["Of the 5.02 that the ions add to the mean permittivity, 1.26 comes from the vibration at 129 cm⁻¹ (kinetic energy 53% Sr, 28% Te and 18% Ca), 1.17 from that at 126 cm⁻¹ (59% Sr and 38% Te) and 0.90 from that at 130 cm⁻¹ (55% Sr, 35% Te and 10% Ca). The lowest vibration that adds 0.1 or more is at 101 cm⁻¹ (86% Sr), and adds 0.11. The polar vibrations' mean frequency, weighted by what each adds and taken over inverse squares, is 126 cm⁻¹.", "The lowest optical vibration's kinetic energy is 60% Te and 40% Sr, and the highest one's 55% Ca and 44% Sr.", "The structure's symmetry forbids piezoelectricity."]}, "run_times": {"this_property": ["r²SCAN+rVV10 finite-difference Γ-point phonons with their ground state (12 atoms, 36 k-points): 2.2 min on 16 vCPUs (AMD EPYC).", "r²SCAN DFPT permittivity and Born charges with their ground state (12 atoms, 36 k-points, further k-points of its own for the field's response): 34 s on 16 vCPUs (AMD EPYC).", "Together these used 44 vCPU-minutes."]}}